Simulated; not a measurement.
{"formula": "Ba4MgSi2N6", "space_group": "Fddd", "property": "dielectric response", "method": {"name": "r²SCAN perturbation theory, at 0 K", "program": "dft", "known_error": "In our tests against measurements, in r²SCAN, electronic permittivities of main-group and closed-shell compounds were typically 4% too high (65 crystals), and static ones from 20 to 40 were 16% off (20, mostly measured at room temperature)."}, "notes": ["The indices and the reflectance, at normal incidence, hold well below the gap and above the vibrations, and the polarisability is by Clausius and Mossotti's relation. A single permittivity is a mean over directions, and the single index and the reflectance follow from the mean electronic permittivity. The principal indices are listed lowest first, and the birefringence is their spread.", "Tensors have x along a and y in the plane of a and b, and a Born tensor is that of the atom at its site's listed position, with a row for each direction of the field. An element's sites are numbered in the structure's order.", "The listed frequencies are harmonic, at Γ and transverse, with each degenerate set given once. Stability away from Γ wasn't calculated.", "The remaining notes are on the crystal's structure and ground state.", "The gap in r²SCAN is typically 20 to 30% too narrow, by our tests."], "caution": "Some of these results are doubtful; see the notes after them.", "values": {"static_permittivity": 21.8, "electronic_permittivity": 5.43, "ionic_permittivity": 16.4, "refractive_index": 2.33, "principal_refractive_indices": [2.28, 2.35, 2.363], "birefringence": 0.084, "reflectance_below_the_gap": 0.16, "electronic_polarisability_Å3_per_formula_unit": 32.6, "static_permittivity_tensor": [[25.9, 0, 0], [0, 19.3, 0], [0, 0, 20.3]], "electronic_permittivity_tensor": [[5.52, 0, 0], [0, 5.2, 0], [0, 0, 5.59]], "born_charges_e": [{"site": "Ba1", "mean": 2.85, "tensor": [[2.81, 0.23, 0], [0.33, 2.79, 0], [0, 0, 2.95]]}, {"site": "Ba2", "mean": 2.66, "tensor": [[2.55, 0.17, 0], [0.25, 2.76, 0], [0, 0, 2.68]]}, {"site": "Mg", "mean": 1.67, "tensor": [[2.45, 0, 0], [0, 0.73, 0], [0, 0, 1.83]]}, {"site": "Si", "mean": 2.48, "tensor": [[3.44, 0, 0], [0, 1.4, 0.19], [0, 0.08, 2.6]]}, {"site": "N1", "mean": -2.9, "tensor": [[-3.41, 0, 0.08], [0, -2.85, 0], [0.05, 0, -2.45]]}, {"site": "N2", "mean": -2.96, "tensor": [[-3.31, 0, 0.66], [-0.03, -2.24, 0.08], [0.68, 0.11, -3.35]]}], "infrared_active_frequencies_cm-1": [42, 43, 68, 76, 101, 103, 123, 126, 152, 152, 156, 212, 228, 248, 269, 316, 351, 397, 401, 427, 453, 488, 524, 603, 683, 689, 762, 771, 808], "permittivity_that_each_adds": [0.42, 1.69, 0.4, 0.01, 1.26, 0.7, 2.55, 0.16, 0.06, 3.2, 3.54, 0.0, 0.0, 0.2, 0.02, 0.0, 0.21, 0.43, 0.1, 0.0, 0.01, 0.35, 0.09, 0.0, 0.3, 0.22, 0.0, 0.17, 0.33], "other_optical_frequencies_cm-1": [55, 68, 78, 80, 83, 83, 86, 97, 100, 111, 123, 125, 126, 134, 142, 159, 160, 204, 220, 228, 248, 253, 290, 293, 321, 350, 400, 405, 425, 444, 445, 456, 486, 536, 595, 596, 604, 685, 689, 721, 723, 763, 772, 836, 858, 863], "highest_polar_longitudinal_frequency_cm-1": 885}, "structure": {"origin_choice": 2, "cell": {"a": 7.89, "b": 11.363, "c": 20.414}, "sites": [["Ba", "16g", 0.125, 0.125, 0.2938], ["Ba", "16g", 0.125, 0.125, 0.4749], ["Mg", "8a", 0.125, 0.125, 0.125], ["Si", "16e", 0.4671, 0.125, 0.125], ["N", "16f", 0.125, 0.5099, 0.125], ["N", "32h", 0.0855, 0.3705, 0.4431]], "relaxed_in": "r²SCAN", "starting_structure": "a calculated one from the Materials Project"}, "ground_state": {"method": "r²SCAN", "program": "dft", "energy_above_hull_meV_per_atom": 0, "magnetic_order": "none"}, "notes_on_the_results": {"notes": ["The k-mesh may be coarse for the vibrations. It wasn't refined further, since a small error in their forces would change the static permittivity by under 4%.", "Of the 16.4 that the ions add to the mean permittivity, 3.54 comes from the vibration at 156 cm⁻¹ (kinetic energy 55% N, 25% Ba and 20% Si), 3.20 from that at 152 cm⁻¹ (41% N, 28% Ba, 19% Si and 11% Mg) and 2.55 from that at 123 cm⁻¹ (41% Ba, 32% N and 17% Si). The lowest vibration that adds 0.1 or more is at 42 cm⁻¹ (99% Ba), and adds 0.42. The polar vibrations' mean frequency, weighted by what each adds and taken over inverse squares, is 93 cm⁻¹.", "The lowest optical vibration's kinetic energy is 99% Ba, and the highest one's 62% N and 37% Si.", "The structure's symmetry forbids piezoelectricity."]}, "run_times": {"this_property": ["r²SCAN DFPT Γ-point phonons, permittivity and Born charges with their ground state (26 atoms, 45 k-points, further k-points of its own for the field's response): 74 s on 16 vCPUs (AMD EPYC)."]}}